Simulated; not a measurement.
{"formula": "VOF3", "space_group": "P2_1/c", "property": "phonon spectrum", "method": {"name": "harmonic phonons by finite displacements in r²SCAN+rVV10", "program": "The DFT code for the forces and phonopy 4.13 for the dynamical matrices, with our own scripts for the force constants, their interpolation and the sums", "known_error": "In our tests of r²SCAN on insulators without moments, the highest optical frequency at Γ, without any longitudinal shift, was typically 1.3% from the measured one (91 crystals) and the entropy at 298 K 1.2% (62), with nine in ten within about 6 and 4%, but one soft polar mode was 30% too low. Those tests had phonopy's usual interpolation, and not this one, which hasn't been tested against measurement. It's least sure for the softest sound waves, which it can make too stiff or too soft, and so for the displacements, above all in layers, chains or molecules."}, "notes": ["The force constants are from frozen waves at 10 distinct wavevectors, on a superlattice that is at least 12 Å across. One further wave was calculated apart, and the interpolation doesn't use it.", "The LO–TO splitting is from Born charges and ε∞ found by perturbation theory with r²SCAN.", "The optical frequencies at Γ are without the shift of the longitudinal modes.", "The sums over the modes are given whether or not the crystal survives to each temperature, and leave out anharmonicity and thermal expansion.", "An instability between the calculated wavevectors could be missed, as could a weak one to a uniform strain.", "The Debye temperature is that of a Debye spectrum with the same mean frequency, and can lie far from the usual one, which rests on the sound waves.", "Wavevectors q are in the reciprocal axes of the conventional cell.", "The remaining notes are on the crystal's structure and ground state.", "A crystal with this formula and space group has been made, but this one began from another, predicted structure, and needn't have the same arrangement of atoms.", "In our tests on thirteen oxides of pentavalent V, the gap in r²SCAN was from 13% narrower than the measured one to 30% wider, and more often wider."], "caution": "Some of these results are doubtful; see the notes after them.", "values": {"has_imaginary_modes": false, "highest_frequency_cm-1": 1038, "optical_frequencies_at_gamma_cm-1": [39, 43, 62, 115, 120, 138, 146, 155, 155, 156, 158, 164, 166, 171, 174, 188, 197, 201, 205, 247, 248, 254, 259, 266, 273, 280, 283, 304, 306, 316, 326, 352, 352, 352, 353, 387, 388, 399, 399, 424, 428, 504, 505, 540, 556, 728, 729, 729, 736, 736, 768, 770, 802, 935, 938, 976, 989], "highest_longitudinal_frequency_at_gamma_cm-1": 1038, "frequencies_at_zone_boundary_cm-1": {"q = (0, 0, 1/2)": [25, 25, 32, 32, 42, 42, 119, 119, 144, 144, 152, 152, 159, 159, 166, 166, 172, 172, 194, 194, 202, 202, 251, 251, 257, 257, 270, 270, 283, 283, 305, 305, 324, 324, 352, 352, 353, 353, 388, 388, 399, 399, 427, 427, 504, 504, 556, 556, 729, 729, 735, 735, 769, 769, 803, 803, 936, 936, 989, 989], "q = (1/2, 0, 0)": [73, 83, 100, 104, 107, 110, 115, 121, 129, 141, 141, 143, 158, 176, 178, 180, 180, 180, 199, 202, 208, 212, 226, 232, 234, 237, 274, 274, 278, 282, 289, 304, 304, 323, 324, 325, 380, 381, 407, 407, 408, 409, 432, 439, 516, 522, 549, 577, 719, 728, 740, 745, 749, 759, 772, 772, 947, 953, 1014, 1021], "q = (0, 1/2, 0)": [79, 79, 85, 85, 97, 97, 105, 105, 150, 150, 159, 159, 164, 164, 184, 184, 193, 193, 206, 206, 232, 232, 233, 233, 248, 248, 252, 252, 287, 287, 290, 290, 331, 331, 335, 335, 371, 371, 373, 373, 420, 420, 422, 422, 526, 526, 535, 535, 726, 726, 741, 741, 756, 756, 763, 763, 984, 984, 996, 996], "q = (0, 1/2, 1/2)": [82, 82, 82, 82, 98, 98, 104, 104, 152, 152, 158, 158, 164, 164, 184, 184, 193, 193, 206, 206, 232, 232, 234, 234, 249, 249, 251, 251, 287, 287, 289, 289, 331, 331, 334, 334, 371, 371, 373, 373, 420, 420, 421, 421, 528, 528, 533, 533, 732, 732, 733, 733, 759, 759, 762, 762, 985, 985, 994, 994], "q = (1/2, 0, 1/2)": [85, 85, 94, 94, 107, 107, 119, 119, 136, 136, 141, 141, 169, 169, 177, 177, 181, 181, 202, 202, 210, 210, 230, 230, 234, 234, 274, 274, 280, 280, 293, 293, 317, 317, 324, 324, 380, 380, 407, 407, 408, 408, 436, 436, 518, 518, 563, 563, 722, 722, 743, 743, 756, 756, 772, 772, 950, 950, 1018, 1018], "q = (1/2, 1/2, 0)": [106, 106, 115, 115, 128, 128, 142, 142, 153, 153, 162, 162, 166, 166, 168, 168, 185, 185, 194, 194, 204, 204, 207, 207, 254, 254, 257, 257, 298, 298, 300, 300, 314, 314, 321, 321, 377, 377, 380, 380, 420, 420, 423, 423, 518, 518, 522, 522, 736, 736, 743, 743, 752, 752, 759, 759, 974, 974, 979, 979], "q = (1/2, 1/2, 1/2)": [108, 108, 112, 112, 132, 132, 139, 139, 157, 157, 158, 158, 167, 167, 167, 167, 188, 188, 192, 192, 203, 203, 208, 208, 255, 255, 256, 256, 298, 298, 300, 300, 316, 316, 318, 318, 377, 377, 379, 379, 421, 421, 423, 423, 518, 518, 522, 522, 736, 736, 743, 743, 755, 755, 756, 756, 974, 974, 979, 979]}, "dispersion_cm-1": {"(ζ, 0, 0)": {"ζ = 0": [0, 0, 0, 39, 43, 62, 115, 120, 138, 148, 155, 156, 158, 164, 165, 165, 171, 174, 189, 197, 201, 205, 247, 254, 259, 266, 273, 277, 283, 292, 304, 306, 326, 330, 352, 352, 353, 354, 388, 399, 399, 406, 427, 428, 504, 505, 556, 559, 729, 729, 736, 736, 768, 770, 796, 802, 935, 938, 989, 1038], "ζ = 1/4*": [44, 55, 63, 74, 82, 86, 122, 123, 143, 147, 152, 153, 158, 162, 163, 171, 177, 178, 192, 195, 203, 212, 227, 232, 260, 268, 273, 274, 283, 284, 292, 311, 317, 325, 334, 334, 372, 372, 402, 403, 404, 409, 426, 432, 508, 511, 555, 582, 726, 726, 739, 743, 759, 760, 782, 784, 945, 945, 998, 1027], "ζ = 1/2": [73, 83, 100, 104, 107, 110, 115, 121, 129, 141, 141, 143, 158, 176, 178, 180, 180, 180, 199, 202, 208, 212, 226, 232, 234, 237, 274, 274, 278, 282, 289, 304, 304, 323, 324, 325, 380, 381, 407, 407, 408, 409, 432, 439, 516, 522, 549, 577, 719, 728, 740, 745, 749, 759, 772, 772, 947, 953, 1014, 1021]}, "(0, ζ, 0)": {"ζ = 0": [0, 0, 0, 39, 43, 62, 115, 120, 141, 146, 155, 155, 156, 158, 165, 171, 174, 188, 197, 201, 205, 233, 247, 252, 254, 259, 273, 280, 283, 288, 305, 306, 316, 326, 352, 352, 353, 362, 387, 388, 399, 399, 424, 428, 505, 508, 540, 556, 728, 729, 736, 736, 766, 768, 784, 802, 935, 976, 989, 1011], "ζ = 1/4*": [41, 46, 52, 58, 82, 86, 123, 130, 139, 152, 153, 153, 159, 163, 167, 175, 185, 193, 196, 208, 215, 230, 245, 246, 250, 251, 271, 274, 281, 286, 301, 308, 313, 315, 347, 349, 357, 365, 382, 383, 407, 410, 424, 427, 513, 516, 536, 550, 726, 727, 735, 744, 758, 759, 773, 786, 966, 980, 990, 1005], "ζ = 1/2": [79, 79, 85, 85, 97, 97, 105, 105, 150, 150, 159, 159, 164, 164, 184, 184, 193, 193, 206, 206, 232, 232, 233, 233, 248, 248, 252, 252, 287, 287, 290, 290, 331, 331, 335, 335, 371, 371, 373, 373, 420, 420, 422, 422, 526, 526, 535, 535, 726, 726, 741, 741, 756, 756, 763, 763, 984, 984, 996, 996]}, "(0, 0, ζ)": {"ζ = 0": [0, 0, 0, 39, 43, 62, 115, 120, 138, 147, 155, 155, 156, 158, 164, 165, 171, 174, 189, 197, 201, 205, 247, 254, 256, 259, 266, 273, 282, 283, 304, 306, 322, 326, 352, 352, 352, 353, 388, 388, 399, 399, 427, 428, 504, 505, 556, 557, 729, 729, 733, 736, 768, 770, 802, 803, 935, 938, 989, 989], "ζ = 1/4*": [14, 15, 22, 36, 40, 56, 116, 120, 140, 147, 151, 154, 158, 159, 165, 166, 171, 173, 191, 197, 200, 204, 248, 253, 256, 258, 267, 272, 282, 283, 304, 305, 322, 325, 352, 352, 353, 353, 388, 388, 399, 399, 427, 428, 504, 505, 556, 557, 729, 729, 733, 736, 768, 770, 802, 803, 936, 937, 989, 989], "ζ = 1/2": [25, 25, 32, 32, 42, 42, 119, 119, 144, 144, 152, 152, 159, 159, 166, 166, 172, 172, 194, 194, 202, 202, 251, 251, 257, 257, 270, 270, 283, 283, 305, 305, 324, 324, 352, 352, 353, 353, 388, 388, 399, 399, 427, 427, 504, 504, 556, 556, 729, 729, 735, 735, 769, 769, 803, 803, 936, 936, 989, 989]}}, "density_of_states": {"bin_width_cm-1": 100, "percent_of_modes": [7, 26, 19, 15, 7, 7, 0, 13, 0, 5, 1]}, "mean_frequency_cm-1": 374, "mean_frequency_by_element_cm-1": {"V": 385, "O": 487, "F": 333}, "debye_temperature_of_the_mean_frequency_K": 717, "widest_gap_cm-1": 128, "branch_groups": [{"branches": 44, "range_cm-1": [0, 439], "kinetic_energy_percent": {"F": 62, "O": 20, "V": 18}}, {"branches": 4, "range_cm-1": [504, 602], "kinetic_energy_percent": {"F": 73, "V": 22}}, {"branches": 8, "range_cm-1": [719, 807], "kinetic_energy_percent": {"F": 70, "V": 28}}, {"branches": 4, "range_cm-1": [935, 1038], "kinetic_energy_percent": {"O": 73, "V": 24}}], "zero_point_energy_meV_per_atom": 69.5, "vibrational_free_energy_meV_per_atom": {"50 K": 69, "100 K": 68, "200 K": 58, "298 K": 41, "600 K": -48, "1000 K": -219}, "vibrational_entropy_J_per_K_mol_atoms": {"50 K": 1.4, "100 K": 5.2, "200 K": 13.4, "298 K": 20.3, "600 K": 35.0, "1000 K": 47.0}, "isochoric_heat_capacity_J_per_K_mol_atoms": {"50 K": 3.0, "100 K": 8.5, "200 K": 15.3, "298 K": 18.7, "600 K": 22.8, "1000 K": 24.1}, "isochoric_specific_heat_at_298_K_J_per_g_K": 0.756, "mean_on_site_force_constant_N_per_m": {"V": 701, "O": 310, "F": 176}, "rms_displacement_along_one_axis_at_298_K_Å": {"V": 0.093, "O": 0.108, "F": 0.12}, "rms_displacement_along_one_axis_at_0_K_Å": {"V": 0.042, "O": 0.06, "F": 0.064}, "rms_displacement_by_axis_at_298_K_Å": {"V": {"a": 0.09, "b": 0.085, "c": 0.101}, "O": {"a": 0.104, "b": 0.097, "c": 0.122}, "F": {"a": 0.117, "b": 0.121, "c": 0.12}}}, "structure": {"cell": {"a": 4.445, "b": 4.615, "c": 12.295, "beta": 111.15}, "sites": [["V", "4e", 0.1979, 0.2038, 0.1772], ["O", "4e", 0.4583, 0.5513, 0.694], ["F", "4e", 0.067, 0.0791, 0.2975], ["F", "4e", 0.1521, 0.578, 0.4256], ["F", "4e", 0.2897, 0.0632, 0.584]], "relaxed_in": "r²SCAN+rVV10", "starting_structure": "a calculated one from the Materials Project"}, "ground_state": {"method": "r²SCAN+rVV10", "program": "dft", "energy_above_hull_meV_per_atom": 33, "magnetic_order": "none"}, "notes_on_the_results": {"notes": ["For the interpolation, each force constant, apart from the dipoles' part, which is summed by Ewald's method, is shared among its pair's periodic images, with weights that fall as the seventh power of their distance, and the shares are then adjusted to meet Born and Huang's conditions of rotational invariance and zero stress. That leaves the modes at the superlattice's own wavevectors as they were calculated.", "Calculated apart, the lowest mode is 28 cm⁻¹ at q = (1/6, 0, −1/3), where the interpolation gives 27.", "The zone's boundary is listed only where a wave doubles the cell. The softest mode there has 44% of its kinetic energy on F, 42% on V and 14% on O.", "The displacements are rough, since they rest on long waves that slide layers, chains or molecules past one another.", "The dispersion's lines are in the reciprocal axes of the conventional cell, and run from Γ up to the wave that doubles the primitive cell. A point with * is interpolated, which is least sure for the lowest branches, and can make a real mode imaginary, or an imaginary one real. At ζ = 0 the longitudinal modes have their shift for that direction.", "The remaining notes are on the crystal's structure and ground state.", "The crystal lies 33 meV per atom above another structure of this formula, one from our own calculations in space group P2_1/c too but with its atoms arranged differently."]}, "run_times": {"this_property": ["r²SCAN+rVV10 single point, 214 runs: from 12 s (20 atoms, 128 k-points) to 2.6 min (80 atoms, 32 k-points) on 16 vCPUs, summing to 3.4 h.", "r²SCAN+rVV10 single point (20 atoms, 72 k-points): 23 s on 4 vCPUs (Intel Xeon).", "r²SCAN DFPT permittivity and Born charges with their ground state (20 atoms, 40 k-points, further k-points of its own for the field's response): 17 s on 16 vCPUs (AMD EPYC).", "phonopy, phonon spectrum and thermal properties from given force constants (20 atoms): 6 s on 4 vCPUs (AMD EPYC).", "phonopy, phonon spectrum and thermal properties from given force constants (20 atoms): 59 s on 1 vCPU (Intel Xeon).", "phonopy, phonon density of states from given force constants (20 atoms): 18 s on 1 vCPU (Intel Xeon).", "phonopy, phonon dispersion from given force constants (20 atoms): 1 s on 1 vCPU (Intel Xeon).", "Together these used 54 vCPU-hours."]}}